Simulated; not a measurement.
{"formula": "CePO4", "space_group": "P2_1/c", "property": "the elastic constants, and the bulk, shear and Young's moduli", "method": {"name": "small strains, starting from the crystal as relaxed in revTPSS", "program": "VASP 6.6.1", "run_in": "revTPSS", "as_run": ["VASP strained the relaxed crystal, in revTPSS."], "in_general": "The cell is strained slightly along each independent direction, its atoms are relaxed, and the elastic constants are read from the stresses, in the ground state's own method and magnetic order. The moduli are Hill's means for a dense polycrystal at 0 K. They say how a perfect crystal gives at first, and nothing of when it yields or breaks. Our DFT code, VASP or ABINIT gives the forces and stresses, and our own scripts fit the constants to them. Outside our DFT code they also relax the atoms, and they correct VASP's stress for its cutoff."}, "notes": ["VASP strained the relaxed crystal, in revTPSS."], "structure": {"cell": {"a": 6.459, "b": 7.049, "c": 8.223, "beta": 126.17}, "sites": [["Ce", "4e", 0.183, 0.1595, 0.2852], ["P", "4e", 0.3065, 0.6639, 0.1939], ["O", "4e", 0.1125, 0.6684, 0.6167], ["O", "4e", 0.1926, 0.5058, 0.2495], ["O", "4e", 0.3317, 0.6078, 0.0241], ["O", "4e", 0.4171, 0.2153, 0.1289]], "relaxed_in": "revTPSS", "starting_structure": "a measured one from the Crystallography Open Database"}, "values": {"bulk_modulus_in_GPa": null, "shear_modulus_in_GPa": null, "Young's_modulus_in_GPa": null}, "notes_on_the_results": {"notes": ["Stiffness: no result. A strained cell's calculation didn't finish."]}, "run_times": {"this_calculation": ["The learned potential PET-OMat, finite-difference Hessian to precondition DFT's relaxation, 3 runs (24 atoms): 16 s each on 4 vCPUs (AMD EPYC), summing to 48 s.", "VASP, revTPSS relaxation in a fixed cell for the elastic constants (24 atoms, 448 k-points, spin-polarised, 3 steps): 2.0 h on 32 vCPUs (Intel Xeon).", "VASP, revTPSS relaxation in a fixed cell for the elastic constants, unfinished (24 atoms, 448 k-points, spin-polarised): 5.0 h on 32 vCPUs (AMD EPYC).", "Together these used 225 vCPU-hours."]}}